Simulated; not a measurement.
{"material": "amorphous Ge₃₀In₁₉Te₃₆S₁₅", "family": "selector and phase-change alloys", "design": {"base": "Te", "second": "S", "second_percent": 15, "third": "In", "third_percent": 19, "fourth": "Ge", "fourth_percent": 30}, "nominal_atomic_percent": {"Ge": 30.0, "In": 19.0, "S": 15.0, "Te": 36.0}, "method": "A learned potential (a NEP) cooled 6 melts of about 100 atoms (starting temperature 1200 K) at 0.7 K/ps, under 0.3 GPa, and another, PET-MAD, annealed them. r²SCAN+rVV10 then relaxed each glass's atoms and volume at 0 K. The melts were cooled under a load, which was chosen to bring six trial glasses near their measured densities. So fast a quench leaves more disorder than a real glass has, and the composition may really crystallise or unmix. The cells were relaxed in r²SCAN+rVV10 at one k-point, without spin, first by VASP and then more tightly by our DFT code, which moved a cell's atoms by up to 1.69 Å. The density, the neighbours, the spectrum and HSE06's levels are our DFT code's, of the cells as it left them. The moduli, the formation energy and any dielectric constant are VASP's, of the cells as VASP had left them. A cell counts as relaxed if no force is over 0.15 eV/Å. A learned potential proposes how the ions follow a strain or a field, and directions in which it slides are pinned. That can leave one cell's modulus a fifth too high. The moduli are Voigt's averages, an upper bound. Neighbours are counted within 0.4 Å of the sum of their covalent radii but not across four-membered rings, and their means are over the atoms. The mean bond length averages each kind of bond's median. The formation energy is from the elements' crystals and molecules, whose runs had their own cutoff and k-meshes, with no correction. The electrons' responses are plain r²SCAN's. The spectrum is our DFT code's, of independent electrons on a 2×2×2 mesh, with the empty bands raised by HSE06's shift. Tauc's line is fitted where α is 100,000 to 400,000 per cm. The index is at 1550 nm, from that spectrum alone. The index leaves out the defects' absorption, below the Tauc gap or under 0.25 eV in r²SCAN. A nearly gapless cell's index can be a fifth from the others'. In plain r²SCAN the mean gap of the cells is 0.47 eV at Γ, but 0.23 eV on the spectrum's mesh, so a gap at Γ can overstate a cell's band gap.", "check_against_measurements": {"summary": "Against measurements on chalcogenide films and glasses, this method's mean error, and its root-mean-square error in a change, were: density 3% low and 4% (32 cases, and 1 with no value); Young's modulus 14% low and 20% (32 cases); index 7% high and 11% (18 cases); dielectric constant κ 4% high and 24% (8 cases, and 2 with no value); Tauc gap 22% low and 29% (27 cases). Over amorphous materials of all sorts, they were 1% high and 2% for 50 bond lengths, and 1% high and 13% for 53 coordination numbers. Between like materials the Tauc gap did no better than predicting no change. There were too few cases to judge dielectric constant κ. No formation energy or thermal conductivity was compared. The check didn't have our DFT code's relaxation, spectra and levels, so the errors with those are untested.", "properties": {"density": {"bar": "met", "least_change_taken_as_resolved": "10%"}, "Young's modulus": {"bar": "missed, with an error in a change of 20%, against a bar of 13% and 44% for predicting no change", "least_change_taken_as_resolved": "22%"}, "refractive index": {"bar": "missed, with an error in a change of 11%, against a bar of 3.5% and 22% for predicting no change", "least_change_taken_as_resolved": "13%"}, "mean bond length": {"bar": "missed, with an error in a change of 2.7% among films, against a bar of 2% and 22% for predicting no change", "least_change_taken_as_resolved": "4%"}, "mean coordination number": {"bar": "missed, with an error in a change of 13% (15% among films), against a bar of 10% and 69% for predicting no change", "least_change_taken_as_resolved": "17%"}}, "failed": {"Tauc gap, between like materials": "an error in a change of 29%, against a bar of 9% and 24% for predicting no change"}}, "density_g_per_cm3": {"mean": 5.372, "standard_error": 0.031, "cells": 6}, "youngs_modulus_gpa": null, "refractive_index": {"mean": 4.301, "standard_error": 0.074, "cells": 6}, "tauc_gap_ev": {"mean": 0.437, "standard_error": 0.086, "cells": 6}, "mean_coordination": {"mean": 3.293, "standard_error": 0.021, "cells": 6}, "mean_bond_length_angstrom": {"mean": 2.71, "standard_error": 0.007, "cells": 6}, "formation_energy_ev_per_atom": {"mean": -0.157, "standard_error": 0.003, "cells": 6}, "reuss_lower_bound_on_youngs_modulus_gpa": null, "neighbours": {"Ge": {"Ge": {"number": 0.789, "median_distance_angstrom": 2.557}, "In": {"number": 0.206, "median_distance_angstrom": 2.757}, "S": {"number": 0.706, "median_distance_angstrom": 2.37}, "Te": {"number": 1.744, "median_distance_angstrom": 2.733}}, "In": {"Ge": {"number": 0.325, "median_distance_angstrom": 2.757}, "In": {"number": 0.07, "median_distance_angstrom": 2.979}, "S": {"number": 1.193, "median_distance_angstrom": 2.614}, "Te": {"number": 2.605, "median_distance_angstrom": 2.9}}, "S": {"Ge": {"number": 1.411, "median_distance_angstrom": 2.37}, "In": {"number": 1.511, "median_distance_angstrom": 2.614}}, "Te": {"Ge": {"number": 1.454, "median_distance_angstrom": 2.733}, "In": {"number": 1.375, "median_distance_angstrom": 2.9}}}, "spectrum": {"note": "Near and below the gap it includes the defect states that so fast a quench leaves. There one cell's transition can dominate, and so coarse a mesh can exaggerate it. Points that those lowest transitions dominate are left out.", "photon_energy_ev": [0.9, 1.4, 1.9, 2.4, 2.9, 3.4], "epsilon_2": [6.951, 8.473, 10.541, 12.592, 13.891, 14.19]}, "each_cells_hse06_gap_between_levels_at_gamma_ev": [0.427, 0.83, 0.654, 0.759, 0.49, 0.785], "hse06_shift_of_the_spectrum_ev": 0.251, "each_cells_refractive_index": [4.338, 4.211, 4.09, 4.584, 4.178, 4.433], "notes_on_the_results": {"why_null": "Values of youngs_modulus_gpa and reuss_lower_bound_on_youngs_modulus_gpa that aren't known to be sound are left out.", "remarks": ["Cell 1 gave no response to a field. As VASP had left it, its gap in r²SCAN is under 0.25 eV, which is too narrow for a finite field.", "Cell 2 gave no response to a field. As VASP had left it, its gap in r²SCAN is under 0.25 eV on the spectrum's finer mesh, which is too narrow for a finite field, and its response is left out.", "Cell 3 gave no response to a field. As VASP had left it, its ε∞ was very uneven or far too large, as a level in the gap can make it, and is left out.", "Cell 4 gave no response to a field. As VASP had left it, its gap in r²SCAN is under 0.25 eV, which is too narrow for a finite field.", "HSE06's highest filled and lowest empty levels at Γ may be a defect's.", "HSE06's shift is how much further apart it puts the six levels on each side of the gap, on average, than r²SCAN does.", "Tauc's line is fitted to the cells' mean r²SCAN spectrum of independent electrons, raised by HSE06's shift, where α is 100,000 to 400,000 cm⁻¹.", "The cells that have a spectrum have a mean density of 5.372 g/cm³.", "These cells' mean spectrum absorbs at the index's wavelength (α is about 60,000 cm⁻¹), so that figure is the real part."]}, "run_times": ["melt and quench on a learned NEP in LAMMPS, and an anneal on PET-MAD-S 1.6, 6 runs (97 to 103 atoms): 992 to 1,169 s each on 4 vCPUs (AMD EPYC).", "r²SCAN+rVV10 relaxation in our DFT code, 6 runs (97 to 103 atoms): 82 to 356 s each on 8 vCPUs (AMD EPYC, Intel Xeon).", "r²SCAN optical spectrum and HSE06 levels in our DFT code, 6 runs (97 to 103 atoms): 95 to 176 s each on 16 vCPUs (AMD EPYC)."]}